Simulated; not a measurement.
{"series": "Reduction of M(VI) with 1 × chloride, at a net charge of −1, to M(V), with a proton for each electron", "what_changes": "the element M", "about": "These values are gathered from the members' own records, and the series may have further members that aren't given here. A pair of members is compared in the methods that have both. The methods disagree on it if two put it in opposite orders, each by more than any stated margin, and it's otherwise too close to tell if one is within that margin. Signs are counted likewise. A percentage is null where the mean size is within the margin. Agreement between methods doesn't show that they're right.", "quantities": [{"quantity": "standard potential against the hydrogen electrode, in V, with 12 outer waters", "methods_and_checks": ["Single points in def2-TZVPD and SMD water, with any CCSD(T) in a local approximation (DLPNO) and near its basis limit, on B3LYP-D4's structures and vibrations of the lowest forms that a learned potential proposed, at 25 °C. Any CCSD(T) has ωB97M-V's outer waters. All methods share their arrangements, which scatter by about 6 kJ/mol a solute, so small differences between members may be chance. Against 76 potentials that were measured, or follow from measured constants, ωB97M-V's values with 12 outer waters were 0.20 V off on average (34% of their mean size), with a mean error of +0.12. The other methods' average misses were: PBE0-D3(BJ) 0.19, r²SCAN-D4 0.31, CCSD(T) 0.08 (on 12). Between like-charged cases that differ only in the ion or the ligand, the 104 changes were off by 35% of their measured mean size, and 96% of the 83 of 0.2 V or more had the right sign. Within one oxidation state, the 46 changes were off by 14% of their measured mean size, and 100% of the 35 of 0.2 V or more had the right sign. The check of ωB97M-V, whose marks were 0.3 V, 50% and 85%, was passed."], "members": [{"member": "Mo", "note": "[MoO₃Cl]⁻ + 2 H₂O + H⁺ + e⁻ ⇌ [MoOCl(OH)₃(H₂O)]⁻.", "ωB97M-V": 0.44, "PBE0-D3(BJ)": 0.09, "r²SCAN-D4": -0.07}, {"member": "W", "note": "[WO₂Cl(OH)₂(H₂O)]⁻ + H⁺ + e⁻ ⇌ [WOCl(OH)₃(H₂O)]⁻.", "ωB97M-V": -0.33, "PBE0-D3(BJ)": -0.44, "r²SCAN-D4": -0.76}], "agreement": {"margin": 0.05, "all methods": {"on_each_member's_sign": {"agree": 1, "disagree": 1}, "on_each_pair's_order": {"agree": 1, "disagree": 0}}, "PBE0-D3(BJ) against ωB97M-V": {"on_each_member's_sign": {"agree": 2, "disagree": 0}, "on_each_pair's_order": {"agree": 1, "disagree": 0}, "mean_difference": -0.23, "mean_absolute_difference_as_percent_of_the_mean_size": 59.7, "mean_absolute_difference_in_changes_between_members_as_percent_of_their_mean_size": 31.2}, "r²SCAN-D4 against ωB97M-V": {"on_each_member's_sign": {"agree": 1, "disagree": 1}, "on_each_pair's_order": {"agree": 1, "disagree": 0}, "mean_difference": -0.47, "mean_absolute_difference_as_percent_of_the_mean_size": 122.1, "mean_absolute_difference_in_changes_between_members_as_percent_of_their_mean_size": 10.4}}}, {"quantity": "standard potential against the hydrogen electrode, in V, with no outer waters", "methods_and_checks": ["Single points in def2-TZVPD and SMD water, with any CCSD(T) in a local approximation (DLPNO) and near its basis limit, on B3LYP-D4's structures and vibrations of the lowest forms that a learned potential proposed, at 25 °C. Each species' form was chosen by ωB97M-V, allowing for outer waters, and so needn't be its lowest without them, or in another method. Against 76 potentials that were measured, or follow from measured constants, ωB97M-V's values with no outer waters were 0.47 V off on average (83% of their mean size), with a mean error of +0.43. The other methods' average misses were: PBE0-D3(BJ) 0.36, r²SCAN-D4 0.27, LC-ωPBE-D3(BJ) 0.44, CCSD(T) 0.29 (on 12). Between like-charged cases that differ only in the ion or the ligand, the 104 changes were off by 29% of their measured mean size, and 99% of the 83 of 0.2 V or more had the right sign. Within one oxidation state, the 46 changes were off by 18% of their measured mean size, and 100% of the 35 of 0.2 V or more had the right sign. The check of ωB97M-V, whose marks were 0.3 V, 50% and 85%, was missed."], "members": [{"member": "Mo", "note": "[MoO₃Cl]⁻ + 2 H₂O + H⁺ + e⁻ ⇌ [MoOCl(OH)₃(H₂O)]⁻.", "ωB97M-V": 0.05, "PBE0-D3(BJ)": -0.2, "r²SCAN-D4": -0.42, "LC-ωPBE-D3(BJ)": 0.09}, {"member": "W", "note": "[WO₂Cl(OH)₂(H₂O)]⁻ + H⁺ + e⁻ ⇌ [WOCl(OH)₃(H₂O)]⁻.", "ωB97M-V": -0.37, "PBE0-D3(BJ)": -0.48, "r²SCAN-D4": -0.76, "LC-ωPBE-D3(BJ)": -0.29}], "agreement": {"margin": 0.05, "all methods": {"on_each_member's_sign": {"agree": 1, "disagree": 1}, "on_each_pair's_order": {"agree": 1, "disagree": 0}}, "PBE0-D3(BJ) against ωB97M-V": {"on_each_member's_sign": {"agree": 1, "disagree": 0, "too_close_to_tell": 1}, "on_each_pair's_order": {"agree": 1, "disagree": 0}, "mean_difference": -0.18, "mean_absolute_difference_as_percent_of_the_mean_size": 85.7, "mean_absolute_difference_in_changes_between_members_as_percent_of_their_mean_size": 33.3}, "r²SCAN-D4 against ωB97M-V": {"on_each_member's_sign": {"agree": 1, "disagree": 0, "too_close_to_tell": 1}, "on_each_pair's_order": {"agree": 1, "disagree": 0}, "mean_difference": -0.43, "mean_absolute_difference_as_percent_of_the_mean_size": 204.8, "mean_absolute_difference_in_changes_between_members_as_percent_of_their_mean_size": 19.0}, "LC-ωPBE-D3(BJ) against ωB97M-V": {"on_each_member's_sign": {"agree": 1, "disagree": 0, "too_close_to_tell": 1}, "on_each_pair's_order": {"agree": 1, "disagree": 0}, "mean_difference": 0.06, "mean_absolute_difference_as_percent_of_the_mean_size": 28.6, "mean_absolute_difference_in_changes_between_members_as_percent_of_their_mean_size": 9.5}}}]}